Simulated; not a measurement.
{"formula": "In2SnI2Cl2", "space_group": "Immm", "property": "band gap", "method": {"name": "HSE06, without phonons or spin–orbit coupling, but for the values that name the coupling", "program": "dft", "known_error": "In our tests on 31 oxides and halides of Zn, Cd, Ga, In, Ge, Sn or Sb, HSE06's gap was nearly always narrower than the measured one, by 0.55 eV on average."}, "notes": ["HSE06's band edges were sought on its k-mesh, at points where the ground state's bands lie at or near their edges, and where its own levels pointed to a narrower gap. So a place that symmetry doesn't fix is usually taken from those bands, and is only rough.", "The change that spin–orbit coupling makes to the gap is from HSE06 made self-consistent with it.", "Coordinates of k are in the reciprocal axes of the conventional cell."], "caution": "The crystal's structure or ground state is in some doubt; see the notes after the results.", "values": {"band_gap_eV": 1.87, "gap_type": "indirect", "valence_top_at": "near k = (0.4, 0, 1)", "conduction_bottom_at": "near k = (0, 0.25, 0.2)", "least_direct_gap_eV": 1.99, "least_direct_gap_at": "near k = (0, 0.24, 0.31)", "band_gap_with_spin_orbit_eV": 1.83, "least_direct_gap_with_spin_orbit_eV": 1.92}, "structure": {"cell": {"a": 4.313, "b": 7.134, "c": 15.381}, "sites": [["In", "4i", 0, 0, 0.3634], ["Sn", "2b", 0, 0.5, 0.5], ["I", "4j", 0.5, 0, 0.2037], ["Cl", "4g", 0, 0.2589, 0]], "relaxed_in": "r²SCAN+rVV10", "starting_structure": "a calculated one from the Alexandria database"}, "ground_state": {"method": "r²SCAN+rVV10", "program": "dft", "energy_above_hull_meV_per_atom": 71, "band_gap_eV": 1.52, "band_gap_with_spin_orbit_eV": 1.49, "magnetic_order": "none"}, "notes_on_the_results": {"notes": ["The remaining notes are on the crystal's structure and ground state.", "The crystal's relaxation moved far from the starting structure.", "The crystal's relaxation began in space group C2/m with 7 atoms in the primitive cell, and ended within 0.03 Å of the higher symmetry of space group Immm.", "The crystal's strongest bonds, judged by their lengths, formed layers before its relaxation, and now form a three-dimensional network."]}, "run_times": {"this_property": ["HSE06 single point with band energies, 2 runs (7 atoms): 11 s (16 k-points, bands at 3 k-points) and 19 s (48 k-points, bands at 6 k-points) on 16 vCPUs (Intel Xeon).", "HSE06+SOC single point with band energies (7 atoms, 16 k-points, bands at 3 k-points): 2.2 min on 16 vCPUs (Intel Xeon).", "Together these used 43 vCPU-minutes."]}}